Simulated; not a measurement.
{"formula": "La3AlO6", "space_group": "Cmc2_1", "property": "point defect", "of": {"defect": "F on O's site", "site": ["O", "8b", 0.159, 0.0107, 0.2715]}, "method": {"name": "HSE06 supercell at one k-point, with the atoms held where r²SCAN left them after a search in PBEsol, and corrected for its size", "program": "VASP 6.6.1, with our DFT code for the band gap and the permittivities, and pydefect 0.10.1 for the correction", "known_error": "Twenty donors' levels were 0.13 eV from measured ones on average, but the eight deeper than 0.1 eV were 0.3 off and the worst 1.2."}, "notes": ["Only the nearest neighbours are listed, so longer bonds may be left out.", "The remaining notes are on the crystal's structure and ground state.", "The gap in r²SCAN is typically 20 to 30% too narrow, by our tests."], "caution": "Some of these results are doubtful; see the notes after them.", "structure": {"cell": {"a": 9.367, "b": 11.782, "c": 5.637}, "sites": [["La", "4a", 0, 0.1062, 0], ["La", "8b", 0.1929, 0.3924, 0.0357], ["Al", "4a", 0, 0.307, 0.5763], ["O", "4a", 0, 0.2875, 0.2642], ["O", "4a", 0, 0.4487, 0.6876], ["O", "8b", 0.147, 0.2418, 0.726], ["O", "8b", 0.159, 0.0107, 0.2715]], "relaxed_in": "r²SCAN", "starting_structure": "a calculated one from the Materials Project"}, "values": {"host_band_gap_eV": 5.8, "stable_charges": null, "transition_levels": [{"charges": "+1/0", "above_valence_band_eV": null, "below_conduction_band_eV": null}]}, "ground_state": {"method": "r²SCAN", "program": "our DFT code", "energy_above_hull_meV_per_atom": 23, "magnetic_order": "none"}, "notes_on_the_results": {"notes": ["Charges from +1 to −1 were calculated, in a supercell of 80 atoms whose images lie 10.9 Å apart. There, at one mean-value k-point, away from Γ, VASP relaxed twelve defect structures with PBEsol, and then, with r²SCAN, the best at each charge that the defect held. A relaxation stops, often at its first step in the second functional, once it is predicted to gain under 4 meV more in the first or 8 meV in the second, and that gain is counted. One that runs out of steps may have up to 50 meV left. The size correction (after Kumagai and Oba) uses a static permittivity of 16.1 to 18.8 by axis. Of three sites it is on the one that is lowest at a charge of +1, by 0.14 and 0.26 eV in PBEsol. Its other charges were started only there, and on another site its levels may differ. Of the four sites that O has, only three were calculated.", "VASP then ran HSE06 on two of the defect's structures and on the perfect cell, with the atoms held. Those are the states that were stable in r²SCAN or might become so, and the hybrid hasn't tested any other charge. The valence-band top is the perfect cell's highest level, moved by r²SCAN's step from its k-point to the true top, and the gap of 5.8 eV is HSE06's by our DFT code.", "The study in r²SCAN has these doubts. At a charge of 0 the electron settles on La, whose empty 4f levels r²SCAN puts too low, so that charge's energy and levels aren't settled. The hybrid ran only on its structures, so a level beside a charge of 0 isn't settled here either.", "As the Fermi level rises through the gap, the defect's charge seems to go from +1 to 0. (+1/0) isn't settled: at a charge of 0, the study in r²SCAN, with self-interaction taken out, traps its electron, and the hybrid binds it less than that study does, and by under 0.6 eV if at all, on a structure from that study. It isn't known whether the defect can turn negative.", "Counting from the valence-band top, the study from r²SCAN's energies, in the same gap, has (+1/0) at 4.96 eV. That study's energy at a charge of 0 isn't plain r²SCAN's, whose self-interaction tends to spread a carrier. The trapped electron's energy is taken from its orbital, as calculated in the same structure without that carrier. Not all of that study's levels are settled.", "At a charge of +1, it has 4 La at 2.44 to 2.53 Å and 4 O at 2.77 to 2.96 Å, where O had 4 La at 2.33 to 2.41 Å and 4 O at 2.83 to 2.99 Å.", "With self-interaction taken out, the study in r²SCAN traps an electron 0.83 eV from the conduction-band bottom, at a charge of 0. Methods can differ by half an eV or more on such a carrier, even on one structure.", "Much of the conduction-band bottom lies on La, whose 4f levels r²SCAN misplaces, so the defect's levels are less sure than usual. At a charge of −1 the extra electrons spread widely from each of the search's usual starting structures that settled in PBEsol, whose conduction band lies too low. So four distorted starting structures were relaxed again at a k-point where that band lies 0.18 eV higher. None gave a settled structure with those electrons localised in the gap. A DX centre isn't ruled out.", "These further numbers aren't settled. A state at a charge of 0 isn't counted, since a carrier is bound less than in r²SCAN with its self-interaction taken out. If it is counted, then by HSE06's own states, at +1 and 0, (+1/0) lies 0.36 eV below the conduction-band bottom.", "No starting structure put a second electron into the first one's distortion, so a state with two may lie lower than any here, which would deepen its level or add one.", "HSE06 often makes so wide a gap too narrow, by a few tenths of an eV or, in the widest, by over 2 eV, so levels may lie further from one edge or both than is given, and one just inside the true gap may be missed."]}, "run_times": {"this_property": ["Our DFT code, r²SCAN single point (20 atoms, 32 k-points): 15 s on 4 vCPUs (AMD EPYC).", "Our DFT code, HSE06 single point (20 atoms, 16 k-points): 80 s on 16 vCPUs (AMD EPYC).", "Our DFT code, r²SCAN single point with band energies (20 atoms, 54 k-points, bands at 4 k-points): 22 s on 4 vCPUs (AMD EPYC).", "Our DFT code, r²SCAN DFPT Γ-point phonons, permittivity and Born charges with their ground state (20 atoms, 32 k-points, further k-points of its own for the field's response): 48 s on 16 vCPUs (AMD EPYC).", "pydefect, finite-size charge corrections, 20 runs: 2 to 5 s each on 4 vCPUs (AMD EPYC), summing to 54 s.", "Its runs, timed or not, include those on the perfect crystal, and the semilocal search for the defect's structures."]}}